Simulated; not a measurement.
{"formula": "Cs2Pa2S5", "space_group": "Cmce", "property": "relaxed structure and formation energy", "method": {"name": "r²SCAN+rVV10", "program": "dft", "known_error": "On compounds of Pa to Cm in our tests, with or without rVV10, it missed over 50 measured formation enthalpies by 0.07 to 0.08 eV per atom and 147 volumes by 2.2% on average. Its competing phases and elements may have used any of our builds. Put on one zero, their energies agreed within 0.13 meV per atom in nine of ten, but about one magnetic run in fifty ended in another state."}, "notes": ["A learned potential took the relaxation's first steps, and DFT finished it. No distortion of lower symmetry was looked for, except any that an order of spins or orbitals brings, so the crystal may be unstable against one.", "The values with spin–orbit coupling rest on a further run, with no atom moved and the spins started along c. All the others leave it out. With Pa to Cm we haven't tested the coupling's effect on the formation energy against measurement, and it can differ much between functionals and between programs.", "The hull is built from a list of measured and predicted phases of these elements, in the same method. Most of those were relaxed by a learned potential and then loosely by DFT, which in a few left the potential's cell as it was.", "In our tests the cohesive energies of Th to Cm missed by up to 1 eV per atom.", "A label such as S1 counts that element's sites, in the structure's order.", "The formation energy is relative to bcc Cs, tetragonal Pa and orthorhombic S₈.", "Our list of phases has no other structure of this formula, so none was compared.", "Few compounds of Pa have been made, so a missing competing phase is likelier than usual.", "A partly filled 5f shell has several states in r²SCAN, and a calculation can end in one that is up to 0.1 eV per atom above the lowest, with another gap and another ranking of the magnetic orders.", "The moments on protactinium are the spins alone, without the orbital moment, which opposes the spin and is usually as large or larger. The real moments on protactinium, and their order, may be quite different, or they may vanish.", "Protactinium has no stable isotope, so this crystal is radioactive.", "Its two gaps alone don't show whether spin–orbit coupling has inverted the bands.", "r²SCAN+rVV10 can choose the wrong magnetic order, or give one to a crystal that really has none."], "caution": "Some of these results are doubtful; see the notes after them.", "values": {"formation_energy_eV_per_atom": -1.855, "energy_above_hull_meV_per_atom": 0, "cohesive_energy_eV_per_atom": 5.26, "band_gap_eV": 0.12, "gap_is_direct": false, "least_direct_gap_eV": 0.26, "density_g_per_cm3": 6.0, "volume_Å3_per_atom": 27.3, "magnetic_order": "ferromagnetic", "kind_of_order_is_decided_in_this_method": false, "net_moment_μB_per_formula_unit": 2.0, "formation_energy_with_spin_orbit_eV_per_atom": -1.86, "band_gap_with_spin_orbit_eV": 0.1, "dimensions_of_bonding": 3, "is_polar": false, "nearest_neighbours_Å": {"Pa–S": 2.72, "Cs–S": 3.44}, "neighbours": {"Cs": "7 S (4 at 3.44, 2 at 3.51 and 1 at 3.52 Å)", "Pa": "8 S (2 at 2.72, 2 at 2.88 and 4 at 2.91 Å) and 1 Pa at 3.47 Å", "S1": "4 Pa at 2.88 Å and 2 Cs at 3.52 Å", "S2": "3 Pa (1 at 2.72 and 2 at 2.91 Å) and 3 Cs (2 at 3.44 and 1 at 3.51 Å)"}, "lowest_mixture_of_other_formulas": [{"formula": "Cs2PaS3", "space_group": "C2/m", "share_of_atoms": 0.518, "formation_energy_eV_per_atom": -1.747, "structure_is_by_analogy": true}, {"formula": "CsPaS3", "space_group": "Pm-3m", "share_of_atoms": 0.247, "formation_energy_eV_per_atom": -1.846, "structure_is_from": "Alexandria"}, {"formula": "Pa7S12", "space_group": "P-6", "share_of_atoms": 0.235, "formation_energy_eV_per_atom": -1.94, "structure_is_by_analogy": true}], "energy_above_that_mixture_meV_per_atom": -38}, "structure": {"cell": {"a": 16.766, "b": 7.654, "c": 7.659}, "sites": [["Cs", "8d", 0.2099, 0, 0], ["Pa", "8f", 0, 0.1602, 0.3397], ["S", "4a", 0, 0, 0], ["S", "16g", 0.1029, 0.1453, 0.6451]], "relaxed_in": "r²SCAN+rVV10", "before_relaxation": {"source": "a calculated one from the Open Quantum Materials Database", "space_group": "Cmce", "cell": {"a": 16.991, "b": 7.681, "c": 7.684}, "sites": [["Cs", "8d", 0.2066, 0, 0], ["Pa", "8f", 0, 0.1612, 0.3387], ["S", "4a", 0, 0, 0], ["S", "16g", 0.1006, 0.1435, 0.6433]]}}, "notes_on_the_results": {"notes": ["Through its 8 S, Pa shares faces with 5 Pa, and corners with 2 Pa. That count leaves out Cs.", "The relaxed crystal is itself among the listed phases, one from OQMD.", "The magnetic order is undecided, since the lowest states are too close to rank with confidence.", "The band gap is indirect, from the zone-boundary point k = (1, 0, 0) to a point near k = (0, 0.53, 0.4). Both edges of the gap belong to the majority spin. The least direct gap within one spin lies at the zone-boundary point k = (1, 0, 0). r²SCAN puts the filled 5f levels of protactinium too high and the empty ones too low, so the real gap may be much wider than r²SCAN's. Here k is in the reciprocal axes of the conventional cell."]}, "run_times": {"relaxation_and_ground_state": ["The learned potential PET-MAD, first guess at the structure, which DFT may not use (18 atoms): 14 s on 4 vCPUs (Intel Xeon).", "r²SCAN+rVV10 single point, 2 runs (18 atoms): 17 s (3×3×3 k-mesh, spin-polarised) and 18 s (36 k-points, light settings) on 4 vCPUs.", "r²SCAN+rVV10 single point, 18 runs (spin-polarised): from 8 s (18 atoms, 36 k-points, light settings) to 1.8 min (72 atoms, 16 k-points, light settings) on 16 vCPUs, summing to 8.5 min.", "r²SCAN+rVV10 relaxation, 2 runs (spin-polarised): 21 s (18 atoms, 90 k-points, 6 steps) and 33 s (36 atoms, 18 k-points, 5 steps) on 16 vCPUs (AMD EPYC).", "r²SCAN+rVV10 single point with band energies, 3 runs (18 atoms, spin-polarised): from 22 s (36 k-points, bands at 15 k-points) to 76 s (144 k-points, bands at 77 k-points) on 16 vCPUs (Intel Xeon), summing to 2.2 min.", "r²SCAN+rVV10+SOC single point with band energies, 2 runs (18 atoms, 36 k-points): 23 s (with a search for the band edges over many further k-points) and 72 s (bands at 15 k-points) on 16 vCPUs.", "Together these used 3.6 vCPU-hours."]}}